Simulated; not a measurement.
{"formula": "Ag2GeO3", "space_group": "Cmc2_1", "property": "Pockels effect", "method": {"name": "r²SCAN perturbation theory for χ⁽²⁾, the Raman tensors, the Born charges and the vibrations at Γ, in a clamped cell at 0 K and at low optical frequency", "program": "The DFT code, with our own scripts for combining those by Veithen, Gonze and Ghosez's formula", "known_error": "The error of these figures isn't known, since our tests against measurement counted no such run."}, "notes": ["The remaining notes are on the crystal's structure and ground state.", "r²SCAN puts Cu's and Ag's filled d levels too high, so such a compound's gap is typically 0.8 to 1.5 eV too narrow, and can close."], "caution": "The crystal's structure or ground state is in some doubt; see the notes after the results.", "values": {"largest_r_pm_per_V": null, "largest_n3r_pm_per_V": null, "largest_n3r_over_the_permittivity_along_the_field_pm_per_V": null}, "structure": {"cell": {"a": 9.841, "b": 6.78, "c": 5.134}, "sites": [["Ag", "8b", 0.1498, 0.093, 0], ["Ge", "4a", 0, 0.3605, 0.502], ["O", "4a", 0, 0.4026, 0.1563], ["O", "8b", 0.1485, 0.2372, 0.5809]], "relaxed_in": "r²SCAN", "starting_structure": "a calculated one from the Open Quantum Materials Database"}, "ground_state": {"method": "r²SCAN", "program": "dft", "energy_above_hull_meV_per_atom": 41, "magnetic_order": "none"}, "notes_on_the_results": {"notes": ["This run failed a check, so its figures are only in these notes, as calculated, and aren't given as values. In r²SCAN the gap is only 0.30 eV, just under our limit of 0.3 eV, below which a response of third order may be far off. In r²SCAN the least direct gap is only 0.54 eV, under our limit of 0.7 eV, below which a response of third order depends strongly on the gap, and may not be converged.", "The electrons' response keeps r²SCAN's own gap, which is about 0.3 eV on its k-mesh, though a mesh can miss the band edges. The cell is clamped, as above its acoustic resonances, so the part that a piezoelectric strain adds is left out.", "r in pm/V, with its electrons' and its ions' parts in brackets, and x, y and z along a, b and c: r₃₃ = −6.62 (−3.28, −3.35), r₁₃ = +6.37 (+5.22, +1.15), r₄₂ = +6.10 (+6.14, −0.04), r₅₁ = +2.81 (+5.32, −2.50), r₂₃ = −2.54 (+5.49, −8.04), and symmetry gives the rest.", "The largest coefficient for any polarisation of the light and direction of the field is 7.80 pm/V, for light polarised at θ = 37° from z and φ = 90° from x, and a field at θ = 49° from z and φ = −90° from x. The clamped permittivity along that field is 14.7.", "Of that coefficient, taken as positive, the electrons give +4.50 pm/V and the ions +3.30. The ions' largest part comes from the vibration at 49 cm⁻¹ (+4.02 pm/V, with its kinetic energy 69% on Ag, 16% on O and 15% on Ge).", "The electrons' refractive index n at low frequency is 2.266 for light polarised along a, 2.373 along b and 2.245 along c. A field E changes the refractive index n by −n³rE/2.", "The product n³r reaches 94.1 pm/V, for about the same light and field as r.", "The ratio of n³r to the clamped permittivity along the field reaches 7.45 pm/V, for light polarised at θ = 45° from z and φ = 90° from x, and a field at θ = 74° from z and φ = −90° from x. There n is 2.307, the clamped permittivity is 11.7, and r is 7.13 pm/V, of which the electrons give +5.57 pm/V and the ions +1.56. The ions' largest part comes from the vibration at 49 cm⁻¹ (+1.90 pm/V, with its kinetic energy 69% on Ag, 16% on O and 15% on Ge).", "The remaining notes are on the crystal's structure and ground state.", "Another structure of this formula, one from the Materials Project in space group P2_12_12_1, lies 26 meV per atom below the crystal."]}, "run_times": {"this_property": ["r²SCAN DFPT Raman tensors and χ⁽²⁾ with their ground state (12 atoms, 80 k-points, 891-point k-mesh for the density and further k-points of its own for the field's response): 26 min on 16 vCPUs (Intel Xeon).", "r²SCAN DFPT Γ-point phonons, permittivity and Born charges with their ground state (12 atoms, 240 k-points, further k-points of its own for the field's response): 2.7 min on 16 vCPUs (AMD EPYC).", "Together these used 7.6 vCPU-hours."]}}